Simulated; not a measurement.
{"formula": "C2H3N3O5SZn2", "space_group": "Pnma", "property": "refractive index and optical absorption", "method": {"name": "r²SCAN+rVV10 by independent particles, moved to HSE06's gap, without excitons, local fields, phonons or spin–orbit coupling", "program": "dft", "known_error": "In our tests on 54 crystals with direct gaps over 1.2 eV, it missed the refractive index measured below the gap by 3% on average, while Abbe numbers were about a quarter too high, and absorption near the edge was often only half the measured."}, "notes": ["Local fields, which are strong in a molecule or a molecular ion, would lower the index most along its bonds, and can halve the birefringence, though they hardly changed a carbonate's.", "The onsets share the error of HSE06's gap. In our tests on 19 crystals other than halides to which it gave over 6 eV, HSE06 missed the measured gap, mostly an edge of absorption, by 0.65 eV on average, and was usually too narrow.", "The remaining notes are on the crystal's structure and ground state.", "The gap in r²SCAN+rVV10 is typically 20 to 30% too narrow, by our tests."], "structure": {"cell": {"a": 7.258, "b": 6.784, "c": 13.693}, "sites": [["Zn", "4a", 0, 0, 0], ["Zn", "4c", 0.1847, 0.25, 0.4129], ["C", "8d", 0.1296, 0.0935, 0.2123], ["O", "4c", 0.0263, 0.25, 0.6403], ["O", "4c", 0.3491, 0.25, 0.5275], ["O", "4c", 0.4377, 0.25, 0.0317], ["O", "8d", 0.2468, 0.5734, 0.4138], ["N", "4c", 0.1609, 0.25, 0.2708], ["N", "8d", 0.0824, 0.1492, 0.1237], ["H", "4c", 0.2619, 0.25, 0.5817], ["H", "8d", 0.1382, 0.5575, 0.2361], ["S", "4c", 0.3733, 0.25, 0.9287]], "relaxed_in": "r²SCAN+rVV10", "starting_structure": "a measured one from the Crystallography Open Database"}, "values": {"refractive_index_at_long_wavelengths": 1.67, "electronic_permittivity": 2.8, "refractive_index_at_589_nm": 1.69, "refractive_index_at_589_nm_by_polarisation": {"along a": 1.61, "along b": 1.72, "along c": 1.73}, "birefringence_at_long_wavelengths": 0.116, "birefringence_at_589_nm": 0.123, "abbe_number": 60, "onset_of_direct_absorption_at_1_per_μm_eV": 6.98, "onset_above_band_gap_eV": 0.48, "onset_of_direct_absorption_at_10_per_μm_eV": 7.25, "direct_absorption_at_589_nm_per_μm": 0, "efficiency_of_an_ideal_solar_cell_0.5_μm_thick_by_direct_absorption_percent": 0.0}, "ground_state": {"method": "r²SCAN+rVV10", "program": "dft", "energy_above_hull_meV_per_atom": 164, "magnetic_order": "none"}, "notes_on_the_results": {"notes": ["Every transition is moved up by 1.50 eV, which makes the least direct gap 6.50 eV, as in HSE06. That is also its band gap.", "The transition across r²SCAN+rVV10's least direct gap, at Γ, is forbidden or nearly so: its Kane energy 2|p|²/m is under 0.01 eV. The first transition at that point whose mean Kane energy is 1 eV or more lies 0.89 eV higher.", "Direct absorption that is under 1 per μm, but can still matter in a thick piece, begins at the least direct gap of 6.50 eV.", "Some polarisation reaches 1 per μm at 6.62 eV, and at 7.07 eV all of them do, a spread of 0.44 eV. By axis, it is first reached at 6.62 eV along a, 7.03 eV along b and 7.07 eV along c. In between, the strongest absorption falls back to 1.7 per μm, at 6.86 eV.", "Up to 14 eV, the mean ε₂, smoothed by 0.1 eV, has peaks of 2.9 at 8.2 eV, 2.7 at 8.9 eV, 2.7 at 11.4 eV and 2.6 at 12.2 eV."]}, "run_times": {"this_property": ["HSE06 single point with band energies (64 atoms, 8 k-points, bands at 6 k-points): 52 s on 16 vCPUs (AMD EPYC).", "r²SCAN+rVV10 single point with independent-particle optics (64 atoms, 24 k-points, 332 bands, k·p interpolation between the k-points): 60 s on 16 vCPUs (Intel Xeon).", "r²SCAN+rVV10 single point with independent-particle optics (64 atoms, 24 k-points, 1 k-point for the optics, 106 empty bands): 33 s on 16 vCPUs (AMD EPYC).", "Together these used 39 vCPU-minutes."]}}